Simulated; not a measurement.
{"formula": "Ba2Zn4In3Sn", "space_group": "P-4m2", "property": "orbital make-up of the electronic states", "method": {"name": "r²SCAN, with Löwdin's projections of the states", "program": "our DFT code", "known_error": "In our tests on 61 crystals, our DFT code and VASP agreed within 0.05 eV on a centre and 1 point on a share nine times in ten, but another choice of orbitals often changes a share by 10 to 60% of itself, and typically moves a centre by 0.1 eV, or by 0.3 for an early metal's d and 0.7 for a metal's p."}, "notes": ["Our DFT code projects the states on free atoms' orbitals, made orthogonal by Löwdin's method, and our own script averages over energy, so counts and shares are approximate.", "A shell's centre is the mean energy of the middle 80% of its filled states, over all its element's atoms, and its marks are the means around their 10% and 90% points. Its count includes its share of the bonds, so a formally empty shell has one too.", "In our tests against measurement (in arXiv:1505.05245 and arXiv:2007.11150), r²SCAN put the d states of Zn and Cd 1.6 to 3.2 eV too high.", "Energies are from the Fermi level, and states are counted down to −17 eV. A shell may have gaps between its marks, so its centre is a mean and needn't be a level. Weight in a distant band can pull a mark far out, and the centre too.", "Densities of states are of both spins, and are converged to about 5%, except beside narrow peaks and in dips. Those at the Fermi level are averaged over about 0.1 eV, so beside a steep edge they take in its tail.", "The rest of the states lies in shells that aren't named, such as most elements' outer s, or in no orbital, as between the atoms. Most metals' empty p shells aren't projected on, so their neighbours' counts and shares take in part of that weight.", "The empty d shell of Ba is projected on for the shares, and not for the counts.", "The d shell of Ba is wide enough to take in part of the neighbours' states, so its weight at the Fermi level can be too high.", "These states are calculated without spin–orbit coupling, which would split Ba 5p, In 5p and Sn 5p."], "structure": {"cell": {"a": 4.716, "c": 11.483}, "sites": [["Ba", "2g", 0, 0.5, 0.2451], ["Zn", "1a", 0, 0, 0], ["Zn", "1b", 0.5, 0.5, 0], ["Zn", "2g", 0, 0.5, 0.6377], ["In", "1c", 0.5, 0.5, 0.5], ["In", "2g", 0, 0.5, 0.8752], ["Sn", "1d", 0, 0, 0.5]], "relaxed_in": "r²SCAN", "starting_structure": "a calculated one from the Alexandria database"}, "values": {"filled_shells": {"Ba 5p": {"electrons_per_atom": 6.0, "centre_eV": -13.64, "lower_mark_eV": -13.7, "upper_mark_eV": -13.2}, "Zn 3d": {"electrons_per_atom": 10.0, "centre_eV": -7.37, "lower_mark_eV": -7.6, "upper_mark_eV": -7.2}, "In 5s": {"electrons_per_atom": 1.6, "centre_eV": -5.39, "lower_mark_eV": -8.0, "upper_mark_eV": -2.0}, "In 5p": {"electrons_per_atom": 3.1, "centre_eV": -2.12, "lower_mark_eV": -6.7, "upper_mark_eV": -0.4}, "Sn 5s": {"electrons_per_atom": 1.6, "centre_eV": -7.13, "lower_mark_eV": -9.2, "upper_mark_eV": -2.8}, "Sn 5p": {"electrons_per_atom": 3.4, "centre_eV": -2.6, "lower_mark_eV": -6.5, "upper_mark_eV": -0.6}}, "states_at_the_fermi_level_per_eV_per_atom": 0.43, "mean_states_per_eV_per_atom_in_ranges_from_the_fermi_level": {"−1.5 to 0 eV": 0.5, "−0.3 to 0 eV": 0.43, "0 to 0.3 eV": 0.4, "0 to 1.5 eV": 0.28}, "shares_at_the_fermi_level_percent": {"In 5p": 42, "Ba 5d": 26, "Sn 5p": 11, "In 5s": 4, "Sn 5s": 2, "Zn 3d": 1, "the rest": 13}, "states_at_the_fermi_level_per_eV_per_atom_of_its_element": {"Ba 5d": 0.56, "Zn 3d": 0.012, "In 5s": 0.063, "In 5p": 0.6, "Sn 5s": 0.067, "Sn 5p": 0.48}}, "ground_state": {"method": "r²SCAN", "program": "our DFT code", "energy_above_hull_meV_per_atom": 58, "magnetic_order": "none"}, "notes_on_the_results": {"notes": ["Within 1.5 eV of the Fermi level the density of states, per eV and atom and averaged over about 0.1 eV, is highest (0.68) at −0.80 eV. It stays above half of that from −1.83 to +0.28 eV, which reaches beyond those 1.5 eV. Within 1.5 eV of the Fermi level it is lowest (0.16) at +0.85 eV."]}, "run_times": {"this_property": ["Our DFT code, r²SCAN single point with density of states, 2 runs (10 atoms, 192 k-points, 1,176-point k-mesh for the density of states): 37 to 41 s each on 16 vCPUs (AMD EPYC).", "Of these, the runs added for the analysis of the shells (methods run: r²SCAN) used 11 vCPU-minutes.", "Of these, the runs added for the analysis of the Fermi level (methods run: r²SCAN) used 9.9 vCPU-minutes.", "A calculation may also rest on runs that weren't added for it."]}}